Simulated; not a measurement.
{"formula": "Rb2Sb2OF10", "space_group": "P2_1/c", "property": "refractive index and optical absorption", "method": {"name": "r²SCAN by independent particles, moved to HSE06's gap, without excitons, local fields, phonons or spin–orbit coupling", "program": "dft", "known_error": "In our tests on 54 crystals with direct gaps over 1.2 eV, it missed the refractive index measured below the gap by 3% on average, while Abbe numbers were about a quarter too high, and absorption near the edge was often only half the measured."}, "notes": ["If p, d or f levels of Sb form a band edge, spin–orbit coupling mixes them, which can brighten a weak or forbidden transition, though not one that parity forbids, and can shrink the spread between polarisations.", "The onsets share the error of HSE06's gap. In our tests on 19 crystals other than halides to which it gave over 6 eV, HSE06 missed the measured gap, mostly an edge of absorption, by 0.65 eV on average, and was usually too narrow.", "The remaining notes are on the crystal's structure and ground state.", "The gap of a halide in r²SCAN is typically 25 to 35% too narrow, by our tests."], "values": {"refractive_index_at_long_wavelengths": 1.45, "electronic_permittivity": 2.1, "refractive_index_at_589_nm": 1.46, "birefringence_at_long_wavelengths": 0.009, "birefringence_at_589_nm": 0.01, "abbe_number": 80, "onset_of_direct_absorption_at_1_per_μm_eV": 6.59, "onset_above_band_gap_eV": 0.31, "onset_of_direct_absorption_at_10_per_μm_eV": 7.4, "direct_absorption_at_589_nm_per_μm": 0, "efficiency_of_an_ideal_solar_cell_0.5_μm_thick_by_direct_absorption_percent": 0.0}, "structure": {"cell": {"a": 7.993, "b": 15.183, "c": 10.815, "beta": 129.81}, "sites": [["Rb", "4e", 0.0393, 0.0438, 0.3334], ["Rb", "4e", 0.286, 0.1822, 0.0398], ["Sb", "4e", 0.1619, 0.7411, 0.9426], ["Sb", "4e", 0.4297, 0.5733, 0.6889], ["O", "4e", 0.1985, 0.6578, 0.5656], ["F", "4e", 0.0144, 0.682, 0.0043], ["F", "4e", 0.1111, 0.2107, 0.2391], ["F", "4e", 0.0987, 0.6416, 0.8115], ["F", "4e", 0.2611, 0.5017, 0.717], ["F", "4e", 0.287, 0.7022, 0.3612], ["F", "4e", 0.3155, 0.5044, 0.5014], ["F", "4e", 0.3413, 0.512, 0.1867], ["F", "4e", 0.381, 0.1333, 0.8319], ["F", "4e", 0.44, 0.1323, 0.6124], ["F", "4e", 0.4296, 0.6888, 0.1145]], "relaxed_in": "r²SCAN", "starting_structure": "a calculated one from the Materials Project"}, "ground_state": {"method": "r²SCAN", "program": "dft", "energy_above_hull_meV_per_atom": 0, "magnetic_order": "none"}, "notes_on_the_results": {"notes": ["Every transition is moved up by 1.28 eV, which makes the least direct gap 6.28 eV, as in HSE06. That is also its band gap.", "The transition across r²SCAN's least direct gap, at Γ, is weak: its Kane energy 2|p|²/m is 0.18 eV, as a mean over polarisations. That is summed over the 4 transitions within about 0.03 eV of the lowest. The first transition at that point whose mean Kane energy is 1 eV or more lies 1.28 eV higher.", "Direct absorption that is under 1 per μm, but can still matter in a thick piece, begins at the least direct gap of 6.28 eV.", "Some polarisation reaches 1 per μm at 6.37 eV, and at 6.73 eV all of them do, a spread of 0.36 eV. The first polarisation lies at 28° from c and the last at 16° from a, 86° apart.", "Up to 13 eV, the mean ε₂, smoothed by 0.1 eV, has peaks of 1.3 at 8.3 eV, 0.65 at 9.8 eV, 2.0 at 11.3 eV and 2.2 at 12.1 eV."]}, "run_times": {"this_property": ["HSE06 single point with band energies (60 atoms, 6 k-points, bands at 6 k-points): 90 s on 32 vCPUs (Intel Xeon).", "r²SCAN single point with independent-particle optics (60 atoms, 18 k-points, 450 bands, k·p interpolation between the k-points): 2.8 min on 16 vCPUs (Intel Xeon).", "r²SCAN single point with independent-particle optics (60 atoms, 18 k-points, 1 k-point for the optics, 123 empty bands): 91 s on 16 vCPUs (Intel Xeon).", "Together these used 1.9 vCPU-hours."]}}